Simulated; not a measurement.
{"formula": "SrPdIn", "space_group": "Pnma", "property": "vacancy", "of": {"defect": "Pd vacancy", "charge": 0}, "method": {"name": "r²SCAN supercell, relaxed in a fixed cell", "program": "dft", "known_error": "In 25 pure metals the vacancy's energy was 0.3 eV from the measured one on average and up to 1.1 eV off; no alloy or metallic compound was checked, and of magnetic compounds only two oxides, whose O vacancies were 0.3 and 0.9 eV too high."}, "notes": ["It is in a supercell of 48 atoms that repeats every 11.5 Å.", "In the compound the chemical potential of Pd is at most its element's, and wherever it is lower, the vacancy costs less by as much."], "values": {"formation_energy_with_its_atom_put_in_its_element_eV": 1.49, "the_same_with_no_atom_moved_eV": 1.55, "element_as": "fcc Pd (space group Fm-3m, ferromagnetic in r²SCAN, unlike the real metal; the moments lower that metal by about 10 meV per Pd atom)", "change_of_net_moment_muB": 0.0}, "structure": {"cell": {"a": 7.65, "b": 4.538, "c": 8.61}, "sites": [["Sr", "4c", 0.0334, 0.25, 0.179], ["Pd", "4c", 0.2782, 0.25, 0.877], ["In", "4c", 0.144, 0.25, 0.5626]], "relaxed_in": "r²SCAN", "starting_structure": "a calculated one from the Materials Project"}, "ground_state": {"method": "r²SCAN", "program": "dft", "energy_above_hull_meV_per_atom": 0, "magnetic_order": "none"}, "notes_on_the_results": {"notes": ["Relaxing moves the nearest atoms: 4 In by between 0.04 Å inwards and 0.13 Å outwards; 5 Sr by 0.01 Å inwards on average.", "A learned potential (PET-OMat) gave DFT its first guess, and found no other low minimum by pushing the atoms around this vacancy."]}, "run_times": {"this_property": ["The learned potential PET-OMat, relaxations of a supercell with a vacancy (47 atoms, 1 defect position): 29 s on 16 vCPUs (AMD EPYC).", "r²SCAN relaxation in a fixed cell, 2 runs (16 k-points, 4 steps): 40 s (48 atoms) and 50 s (47 atoms) on 16 vCPUs (AMD EPYC).", "r²SCAN single point, 5 runs: from 15 s (12 atoms, 500 k-points) to 2.6 min (47 atoms, 5×5×5 k-mesh) on 16 vCPUs (AMD EPYC), summing to 5.5 min.", "r²SCAN single point (12 atoms, 64 k-points): 14 s on 4 vCPUs (AMD EPYC).", "Together these used 2.0 vCPU-hours.", "Its runs, timed or not, include those on the perfect crystal, but not any shared ones behind its element's energy."]}}